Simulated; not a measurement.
{"property": "formation energy and charge levels of a defect in a 2D semiconductor or insulator", "host": "monolayer SnSe₂ (1T)", "formula": "SnSe2", "defect": "O on a site of Se", "symbol": "O_Se", "series": ["Atoms on a site of Se, in monolayer SnSe₂, with what is put in changing", "Monolayers with O on the site of an anion, with the host changing"], "method": "Plane-wave PAW DFT in our DFT code, on a free-standing monolayer that repeats only in its plane, with no symmetry and no vibrations. r²SCAN+rVV10 made 79 rough relaxations in a cell of 36 sites at one k-point, from different sites, remade bonds, random moves and net spins, and from the lowest neutral shapes among 120 relaxations in the learned potential PET-MAD and in another. r²SCAN+rVV10 relaxed the lowest few at each charge in the main cell of 108 sites at Γ, and HSE06, which has no dispersion here, relaxed the lowest few of those, and each charge's shape at the next. r²SCAN+rVV10 also tried HSE06's lowest. rev-vdW-DF2 relaxed only r²SCAN+rVV10's lowest, or failing that HSE06's. Each of these three functionals has its own lattice, which is held. Forces were brought under 0.025 eV/Å. The charges from −2 to +2 were tried. The screened hybrid is a single point on HSE06's structure. It is r²SCAN with a share of exact exchange that follows the sheet's calculated screening, from 10% at short range to 100% at long range. Spin–orbit coupling is only in the values that name it, which are single points with any moment along the normal. Each listed charge's lowest state in the main cell was tested by our DFT code's search for lower electronic states. A charged cell is corrected to a lone defect by our own form of the dielectric-slab correction (after Komsa and others, Phys. Rev. X 4, 031044), with r²SCAN+rVV10's static polarisabilities and the far atoms' potentials.", "lab_check_and_known_error": "This kind missed its lab check for levels, sites and ionisation energies, and passed it for the type of doping. The levels were measured by tunnelling in Mo and W dichalcogenides on substrates, while these sheets are free, and are themselves uncertain by 0.1 to 0.35 eV. With spin–orbit shifts added, HSE06's one-electron levels missed 21 measured depths by 0.30 eV on average (14% of the gap, against a mark of 10%), mostly by being shallower, and ordered 87% of clearly different pairs rightly. Its charge transition levels missed 12 by 0.29 eV (15%), the screened hybrid's by 0.27 (14%), and both ordered only 55% rightly. HSE06 had the measured type of doping in 24 of 26 cases, and the site, shape or spin in 10 of 14, some of them measured on thicker crystals, and two hosts' ionisation energies missed by 3% on average. Before doubtful measurements were set aside those were 25 of 29, 10 of 15 and, for three hosts, 6%. No formation energy was checked against a measurement. In r²SCAN+rVV10, and mostly in Mo and W dichalcogenides, a cell about twice as large moved formation energies and levels by 0.02 eV on average (under 1% of the mean energy or gap), though a shallow carrier's can move by 0.2. In that functional VASP repeated 49 formation energies to 0.02 eV on average (0.7% of their mean size), and 99 levels to under 0.01 eV (0.3% of the gap). In 59 cases from across this kind, a search with three times the starts found an HSE06 state that was over 0.1 eV lower (4% of a typical gap) at 10 of 195 charges, by up to 0.85 eV, though at none in a Mo or W dichalcogenide.", "definitions": "A defect counts as named while its guests stay near their sites and no other atom leaves its own by most of a bond. Other defects of the same atoms, such as swaps, weren't searched in full. Charge transition levels are thermodynamic, between the lowest shapes and spins found at each charge, and include the weakly screened energy of charging a sheet in vacuum. Of the band gaps, only the screened hybrid's and G₀W₀'s have that energy too, so a level just beyond another method's edge (a negative depth) can be inside a free sheet's gap. The screened hybrid's depths can be a few tenths of an eV too large, as its gap is mostly wider than G₀W₀'s and lacks spin–orbit coupling. A substrate or a dielectric would narrow the gap, and make donors and acceptors shallower. A carrier spreads over the cell if its mean weight on the outer half of the atoms is over 60% of that on all. A charge that is only such a carrier isn't counted, and a method that doesn't hold a charge has no value for its levels. A defect that is positive at mid-gap acts as a donor, and one that is negative as an acceptor, while a neutral one may still be a deep trap. There two charges are given where a level lies within 0.1 eV, and a neutral defect's spread carrier counts as given up. The screening length is 2π times the in-plane polarisability. One-electron levels are Kohn–Sham eigenvalues above that method's valence band, aligned by the far atoms with no charge correction. They're among the ten bands on either side of the last filled one, less those that spread over the cell. Without spin or spin–orbit coupling each holds two electrons. HSE06's solid reservoirs have r²SCAN+rVV10's cells, which are scaled to its own minimum unless they hold layers, chains or molecules. In a limit that is rich in one of the host's elements, the monolayer sets the other's, and no further compound is considered. A method in which the monolayer is unstable against its elements has no such limits. Heights count from the bent sheet, and nearest atoms are in Å from the defect's middle, with z along the normal. Moments are Hirshfeld's. A small v is a vacancy.", "notes": ["In HSE06 the level to the charge +1 lies well inside the valence band, and isn't listed.", "At the charge -1, r²SCAN+rVV10 didn't hold a further electron at the defect.", "At the charge -2, r²SCAN+rVV10 didn't hold a further electron at the defect.", "In the screened hybrid the charge +2 isn't listed as stable, since it's the lowest only at Fermi levels where the perfect sheet itself traps carriers, or within 0.05 eV of those."], "host_values": {"lattice_constants_Å": {"HSE06": [3.823], "r²SCAN+rVV10": [3.815], "rev-vdW-DF2": [3.848]}, "bonds_in_HSE06_Å": {"Sn–Se": [2.7]}, "band_gap_eV": {"HSE06": 1.52, "screened hybrid": 2.36, "r²SCAN+rVV10": 1.1, "rev-vdW-DF2": 0.71, "r²SCAN+rVV10 with spin–orbit coupling": 1.08, "G₀W₀ from r²SCAN, on HSE06's structure": 2.19}, "valence_band_from_the_vacuum_eV": {"HSE06": -6.58, "screened hybrid": -7.05, "r²SCAN+rVV10": -6.34, "rev-vdW-DF2": -6.17, "r²SCAN+rVV10 with spin–orbit coupling": -6.29}, "static_screening_length_in_r²SCAN+rVV10_Å": 57.8, "carriers_trapped_by_the_perfect_sheet": {"about": "In the same cells and methods, the sheet with no defect was searched for a pair of holes or of electrons that traps itself, from joined atoms and broken bonds, and in HSE06 for a single carrier, from a few distortions. A positive depth means that they are lower trapped than in the band, and a negative one that the state is metastable. No barrier to trapping was calculated, and none of this was checked against a measurement.", "states": [{"carriers": "two holes", "structure_in_HSE06": "Of the host's atoms, these have drawn together: Se–Se from 3.82 to 2.39 Å. Of the host's atoms, these have drawn apart: Se–Sn from 2.70 to 3.85 Å (×2). The sheet bends by 0.2 Å across the cell.", "transition": "(+2/0)", "above_the_valence_band_eV": {"HSE06": -0.08, "screened hybrid": 0.24, "r²SCAN+rVV10": -0.44}}]}, "formation_energy_eV_per_formula_unit": {"HSE06": -1.22, "r²SCAN+rVV10": -1.11, "rev-vdW-DF2": -0.81}}, "formation_energy_when_neutral_eV": {"from O₂ gas and solid Se (P3_121)": {"HSE06": -1.09, "r²SCAN+rVV10": -1.42, "rev-vdW-DF2": -1.45}, "on the two limits": "They are lower bounds, since a guest's own compounds with the host's elements may form first, which can raise them by several eV.", "Sn-rich, with O from O₂ gas": {"HSE06": -1.7, "r²SCAN+rVV10": -1.97, "rev-vdW-DF2": -1.85}, "Se-rich, with O from O₂ gas": {"HSE06": -1.09, "r²SCAN+rVV10": -1.42, "rev-vdW-DF2": -1.45}}, "charge_with_the_Fermi_level_at_mid_gap": {"HSE06": "0", "screened hybrid": "0", "r²SCAN+rVV10": "0", "rev-vdW-DF2": "0"}, "charges_stable_within_the_gap": {"HSE06": [0], "screened hybrid": [0]}, "charge_transition_levels": [{"transition": "(+2/0)", "caution": "Some of these results are doubtful; see the notes after them.", "from_the_vacuum_eV": {"HSE06": -6.73, "screened hybrid": -6.88, "r²SCAN+rVV10": -6.85, "rev-vdW-DF2": -6.7, "r²SCAN+rVV10 with spin–orbit coupling": -6.84}, "above_the_valence_band_eV": {"HSE06": -0.15, "screened hybrid": 0.17, "r²SCAN+rVV10": -0.51, "rev-vdW-DF2": -0.53, "r²SCAN+rVV10 with spin–orbit coupling": -0.54}, "below_the_conduction_band_eV": {"HSE06": 1.67, "screened hybrid": 2.19, "r²SCAN+rVV10": 1.61, "rev-vdW-DF2": 1.24, "r²SCAN+rVV10 with spin–orbit coupling": 1.62}, "notes_on_the_results": {"caution": ["In HSE06 and the screened hybrid the perfect sheet's own level for trapped holes is deeper than this one or within 0.2 eV of it, so in this step the defect holds them little better, if at all. At the charge +2 the carrier is lower when spread over the cell in r²SCAN+rVV10, where a higher state that holds it is counted."]}}], "agreement_of_the_methods": "HSE06, r²SCAN+rVV10 and rev-vdW-DF2 agree on the sign of the formation energy from the elements, and span 0.36 eV, or 25% of the largest. HSE06, screened hybrid, r²SCAN+rVV10 and rev-vdW-DF2 agree on its charge at mid-gap. From the vacuum, the 4 functionals' (+2/0) levels span 0.18 eV, or 12% of HSE06's gap.", "states": [{"charge": 2, "method": "HSE06", "net_spin_μB": 0, "structure": "One O lies 0.92 Å inwards and 0.05 Å sideways from a site of Se, with 3 Sn at 2.16 and 2.19 (×2) Å. Of the host's atoms, these have drawn together: Se–Se from 3.82 to 2.42 Å. Of the host's atoms, these have drawn apart: Se–Sn from 2.70 to 3.96 Å (×2). The sheet bends by 0.2 Å across the cell.", "Bader_charges_e": ["O -1.26"], "one_electron_levels_in_the_gap_eV": {"HSE06": [], "r²SCAN+rVV10 with spin–orbit coupling": []}, "charge_correction_eV": 2.15, "nearest_atoms": ["O 0.00 0.00 0.52", "Sn 0.00 -2.10 0.01", "Sn -1.71 1.08 -0.33", "Sn 1.71 1.08 -0.34", "Se -1.21 -0.98 -2.18", "Se 1.21 -0.98 -2.18", "Se 0.00 2.43 -1.86", "Se 3.53 -0.04 1.28", "Se -3.53 -0.05 1.29", "Se 1.85 -3.18 1.56", "Se -1.85 -3.18 1.56", "Se -1.84 3.13 1.38", "Se 1.85 3.13 1.38"]}, {"charge": 0, "method": "HSE06", "net_spin_μB": 0, "structure": "One O lies 0.93 Å inwards from a site of Se, with 3 Sn at 2.17 Å. The sheet bends by 0.2 Å across the cell.", "Bader_charges_e": ["O -1.27"], "one_electron_levels_in_the_gap_eV": {"HSE06": [], "r²SCAN+rVV10 with spin–orbit coupling": []}, "nearest_atoms": ["O 0.00 0.00 0.48", "Sn 0.00 -2.05 -0.23", "Sn 1.78 1.03 -0.23", "Sn -1.78 1.03 -0.23", "Se 0.00 2.27 -1.80", "Se 1.97 -1.13 -1.80", "Se -1.97 -1.13 -1.80", "Se -1.83 3.18 1.42", "Se 1.83 3.18 1.42", "Se -1.84 -3.18 1.42", "Se 1.84 -3.18 1.42", "Se 3.67 0.00 1.42", "Se -3.67 0.00 1.42"], "next_states_found": [{"higher_by_eV": {"HSE06": 2.09}, "net_spin_μB": 0, "structure": "One O lies 0.90 Å inwards and 0.05 Å sideways from a site of Se, with 3 Sn at 2.16 and 2.19 (×2) Å. Of the host's atoms, these have drawn together: Se–Se from 3.82 to 2.42 Å. Of the host's atoms, these have drawn apart: Se–Sn from 2.70 to 3.84 Å and Se–Sn from 2.70 to 3.85 Å. The sheet bends by 0.2 Å across the cell."}]}], "run_times": ["r²SCAN+rVV10 single point in our DFT code (36 atoms): 18 s on 4 vCPUs (AMD EPYC).", "r²SCAN+rVV10 rough relaxations of the search, up to eight in turn, in our DFT code, 17 runs (36 atoms): 52 to 890 s each on 4 vCPUs (AMD EPYC, Intel Xeon).", "relaxations with a learned potential, and not DFT (36 atoms): 3 s on one shared H100.", "relaxations with the learned potential PET-MAD, and not DFT (36 atoms): 63 s on 16 vCPUs (AMD EPYC).", "r²SCAN+rVV10 single point in our DFT code, 5 runs (108 atoms): 64 to 133 s each on 16 vCPUs (AMD EPYC).", "r²SCAN+rVV10 relaxation in our DFT code, 10 runs (108 atoms): 149 to 477 s each on 16 vCPUs (AMD EPYC, Intel Xeon).", "HSE06 single point in our DFT code (108 atoms): 17 s on one H200.", "HSE06 relaxation in our DFT code, 4 runs (108 atoms): 512 to 1,566 s each on 16 vCPUs (AMD EPYC, Intel Xeon).", "HSE06 relaxation in our DFT code (108 atoms): 16 s on one H200.", "HSE06 relaxation in our DFT code (108 atoms): 33 s on one H100.", "HSE06 search for a lower electronic state in our DFT code, in which at least one calculation stopped for want of memory, 2 runs (108 atoms): 918 to 1,789 s each on 16 vCPUs (AMD EPYC, Intel Xeon).", "HSE06 search for a lower electronic state in our DFT code, 2 runs (108 atoms): 1,115 to 1,690 s each on 60 vCPUs (AMD EPYC, Intel Xeon).", "r²SCAN+rVV10 search for a lower electronic state in our DFT code, 3 runs (108 atoms): 194 to 1,003 s each on 16 vCPUs (AMD EPYC, Intel Xeon).", "screened hybrid single point in our DFT code (108 atoms): 58 s on one H200.", "screened hybrid single point with a search for a lower electronic state in our DFT code, 2 runs (108 atoms): 4,693 to 4,788 s each on 32 vCPUs (AMD EPYC, Intel Xeon).", "rev-vdW-DF2 single point in our DFT code (108 atoms): 41 s on 16 vCPUs (AMD EPYC).", "rev-vdW-DF2 relaxation with a search for a lower electronic state in our DFT code, 3 runs (108 atoms): 113 to 341 s each on 16 vCPUs (AMD EPYC, Intel Xeon).", "r²SCAN+rVV10 spin–orbit single point in our DFT code (108 atoms): 20 s on one H200.", "r²SCAN+rVV10 spin–orbit single point with a search for a lower electronic state in our DFT code (108 atoms): 250 s on 32 vCPUs (Intel Xeon).", "r²SCAN+rVV10 spin–orbit single point with a search for a lower electronic state in our DFT code, in which at least one calculation stopped for want of memory (108 atoms): 927 s on 32 vCPUs (AMD EPYC).", "r²SCAN+rVV10 spin–orbit single point with a search for a lower electronic state in our DFT code (108 atoms): 597 s on 60 vCPUs (AMD EPYC).", "HSE06 search for a lower electronic state in our DFT code (108 atoms): 60 s on one H200.", "screened hybrid single point with a search for a lower electronic state in our DFT code (108 atoms): 75 s on one H200.", "r²SCAN+rVV10 spin–orbit single point with a search for a lower electronic state in our DFT code (108 atoms): 17 s on one H200."]}